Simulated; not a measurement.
{"formula": "Zr2CoRhAs2", "space_group": "Pm", "property": "Bader charges", "method": {"name": "r²SCAN, with Bader's analysis of the density", "program": "our DFT code", "known_error": "In our tests on over 100 crystals, our DFT code's and VASP's mean charges of an element differed by 0.01 e in the median, and by about 0.3 e at most, in perchlorates, where our DFT code's match a calculation with all the electrons."}, "notes": ["Sites are numbered by element in the order of the structure's list, and are given only where an element's atoms differ by 0.05 e or more.", "A Bader charge is not an oxidation state: in a salt it's usually smaller, and in an alloy it also counts how the atoms share the space.", "Our own script averages the atoms' charges, and gives any maximum of the density on a bond between two like atoms of a non-metal or metalloid to those atoms.", "The remaining notes are on the crystal's structure and ground state.", "r²SCAN puts the magnetic metals Cr, Fe and Co too low in energy beside many of their compounds, so one that has been made can seem unstable, most of all where that element is among its competing phases.", "The gap in r²SCAN is typically 20 to 30% too narrow, by our tests."], "structure": {"cell": {"a": 7.292, "b": 4.194, "c": 13.94, "beta": 99.76}, "sites": [["Zr", "1a", 0, 0, 0], ["Zr", "1a", 0.2407, 0, 0.7484], ["Zr", "1a", 0.4882, 0, 0.4875], ["Zr", "1a", 0.7518, 0, 0.2484], ["Zr", "1b", 0.2354, 0.5, 0.2462], ["Zr", "1b", 0.4805, 0.5, 0.9935], ["Zr", "1b", 0.7386, 0.5, 0.7442], ["Zr", "1b", 0.9891, 0.5, 0.4877], ["Co", "1a", 0.0563, 0, 0.1851], ["Co", "1a", 0.3007, 0, 0.9333], ["Co", "1a", 0.8042, 0, 0.4295], ["Co", "1b", 0.3013, 0.5, 0.4283], ["Rh", "1a", 0.5504, 0, 0.6795], ["Rh", "1b", 0.0519, 0.5, 0.6807], ["Rh", "1b", 0.5548, 0.5, 0.1836], ["Rh", "1b", 0.8036, 0.5, 0.9343], ["As", "1a", 0.1178, 0, 0.3688], ["As", "1a", 0.3591, 0, 0.1192], ["As", "1a", 0.6066, 0, 0.8723], ["As", "1a", 0.8626, 0, 0.6107], ["As", "1b", 0.1217, 0.5, 0.8728], ["As", "1b", 0.3608, 0.5, 0.6103], ["As", "1b", 0.6171, 0.5, 0.3726], ["As", "1b", 0.8758, 0.5, 0.1244]], "relaxed_in": "r²SCAN", "starting_structure": "a calculated one from the Open Quantum Materials Database"}, "values": {"mean_charges_e": {"Zr": 1.64, "Co": -0.64, "Rh": -0.99, "As": -0.82}, "charges_of_unlike_sites_e": {"Zr1": 1.64, "Zr2": 1.66, "Zr3": 1.62, "Zr4": 1.63, "Zr5": 1.6, "Zr6": 1.64, "Zr7": 1.69, "Zr8": 1.62, "As1": -0.95, "As2": -0.82, "As3": -0.76, "As4": -0.74, "As5": -0.83, "As6": -0.74, "As7": -0.88, "As8": -0.82}, "mean_basin_volumes_Å3": {"Zr": 14.0, "Co": 14.3, "Rh": 19.3, "As": 21.7}}, "ground_state": {"method": "r²SCAN", "program": "our DFT code", "energy_above_hull_meV_per_atom": 20, "magnetic_order": "none"}, "run_times": {"this_property": ["Our DFT code, r²SCAN single point with Bader charges (24 atoms, 100 k-points): 1.7 min on 16 vCPUs (Intel Xeon)."]}}